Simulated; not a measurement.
{"formula": "Rb3Ac2NpSe6", "space_group": "C2/m", "property": "magnetic ground state among collinear orders", "method": {"name": "r²SCAN+rVV10", "program": "dft", "known_error": "On compounds of Ce, Yb and the actinides in our tests, it told rightly whether a magnet has a net moment or is an antiferromagnet in 29 of 41, and gave moments to 30 of 43 that have no magnetic order."}, "notes": ["The moments are spins alone, and a site's is that within a sphere whose radius is about 0.4 of its atom's shortest bond.", "The values with spin–orbit coupling rest on a further run, with no atom moved and the spins started along c. All the others leave it out. A small change in an actinide's spin doesn't show that the coupling matters little.", "A partly filled 5f shell has several states in r²SCAN, and a calculation can end in one that is up to 0.1 eV per atom above the lowest, with another gap and another ranking of the magnetic orders.", "The moments on neptunium are the spins alone, without the orbital moment, which opposes the spin and is usually as large or larger. The real moments on neptunium, and their order, may be quite different, or they may vanish.", "r²SCAN puts the filled 5f levels of neptunium too high and the empty ones too low, so the real gap may be much wider than r²SCAN's.", "With spin–orbit coupling a gap in r²SCAN+rVV10 is usually too narrow, so it needn't be nearer the real one than the gap without."], "caution": "Some of these results are doubtful; see the notes after them.", "structure": {"cell": {"a": 7.795, "b": 13.493, "c": 8.321, "beta": 108.16}, "sites": [["Rb", "2a", 0, 0, 0], ["Rb", "4g", 0, 0.3315, 0], ["Ac", "4h", 0, 0.1662, 0.5], ["Np", "2d", 0, 0.5, 0.5], ["Se", "4i", 0.2484, 0, 0.7083], ["Se", "8j", 0.2301, 0.3396, 0.7078]], "relaxed_in": "r²SCAN+rVV10", "starting_structure": "a calculated one from the Alexandria database"}, "values": {"magnetic_order": "ferromagnetic", "kind_of_order_is_decided_in_this_method": false, "net_moment_μB_per_formula_unit": 4.0, "magnetisation_T": 0.11, "site_moments_μB": {"Np": 3.78}, "with_spin_orbit": {"sizes_of_spin_moments_μB": {"Np": 3.64}, "net_spin_moment_μB_per_formula_unit": 3.88}, "without_it_on_the_same_k_points": {"sizes_of_spin_moments_μB": {"Np": 3.78}, "net_spin_moment_μB_per_formula_unit": 4.0}, "list_of_orders": [{"order": "parallel spins", "energy_meV_per_magnetic_atom": 0}, {"order": "spins opposed in none of the Np–Np pairs at 7.79 Å and all at 8.32 Å", "energy_meV_per_magnetic_atom": 0.4}, {"order": "spins opposed in half of the Np–Np pairs at 7.79 Å and none at 8.32 Å", "energy_meV_per_magnetic_atom": 0.5}, {"order": "spins opposed in 1/4 of the Np–Np pairs at 7.79 Å and half at 8.32 Å", "energy_meV_per_magnetic_atom": 0.8}, {"order": "spins opposed in all of the Np–Np pairs at 7.79 Å and all at 8.32 Å", "energy_meV_per_magnetic_atom": 3.2}]}, "ground_state": {"method": "r²SCAN+rVV10", "program": "dft", "energy_above_hull_meV_per_atom": 6}, "notes_on_the_results": {"notes": ["By their coarse meshes of k-points, the list's energies can be several meV off.", "The magnetic order is undecided, since the lowest states are too close to rank with confidence. One of them has opposed spins and no net moment, and the values are for another.", "This is the lowest state found from seven collinear starts. The list's distances and energies, per Np, are from rougher runs with fewer k-points, on the structure relaxed from parallel spins. With the two compared states relaxed and with the full k-points, the best other state (spins opposed in half of the pairs at 7.79 Å and none at 8.32 Å) lies 0.2 meV per Np higher. The gap depends on the order: in r²SCAN+rVV10 and on the same k-points, another state, with opposed spins and no net moment, has a gap that is 0.11 eV wider. In the rougher runs, an opposed order at +0.5 meV per Np has a gap in r²SCAN+rVV10 that is 0.18 eV wider than parallel spins'. The list leaves out further states, from +3.4 up."]}}